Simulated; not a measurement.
{"formula": "Ti3SiO", "space_group": "Cmcm", "property": "electron–phonon coupling and superconductivity", "method": {"name": "Harmonic phonons and their coupling to the electrons by linear response in r²SCAN, without spin–orbit coupling, and then the isotropic Eliashberg equations, with an assumed μ* of 0.13, the conventional value (arXiv:cond-mat/9604124), which we take at the phonons' root mean square energy", "program": "dft", "known_error": "In our tests on 39 superconductors it gave 0.3 to 5.5 times the measured transition temperature, and typically 1.3 times, on 20 its λ was typically 1.5 times the value inferred from experiment, and a few metals that hardly superconduct, or don't, got transitions of up to 12 K."}, "notes": ["The mesh of phonons stands for a supercell 12 Å wide. The electrons' smearing of 0.4 eV, with which the phonons were calculated, can hide a weak charge-density wave. For the sums over the Fermi surface, the phonons and their coupling were interpolated onto a much denser mesh.", "A transition temperature of zero means that none was found down to 0.1 K."], "caution": "Some of these results are doubtful; see the notes after them.", "values": {"electron_phonon_coupling_lambda": 0.26, "lambda_by_the_element_that_moves": {"Ti": 0.18, "Si": 0.04, "O": 0.04}, "three_lowest_branches_share_of_lambda_percent": 19, "most_strongly_coupled_share_of_the_zone_that_gives_half_of_lambda_percent": 30, "superconducting_temperature_K": 0.0, "superconducting_temperature_at_other_mu_star_K": {"0.10": 0, "0.16": 0}, "superconducting_temperature_anisotropic_K": 0.0, "sommerfeld_coefficient_with_phonon_enhancement_mJ_per_K2_per_mol_of_formula_units": 5.3, "states_of_both_spins_at_fermi_level_per_eV_per_atom": 0.36, "plasma_energy_eV": 3.1, "root_mean_square_fermi_speed_1e6_m_per_s": 0.36, "coupling_weighted_logarithmic_mean_phonon_energy_meV": 30, "coupling_weighted_root_mean_square_phonon_energy_meV": 36, "lambda_times_mean_square_phonon_energy_meV2": 330, "phonon_energy_below_which_half_of_lambda_lies_meV": 30, "highest_phonon_energy_meV": 66}, "structure": {"cell": {"a": 3.15, "b": 10.365, "c": 7.94}, "sites": [["Ti", "4c", 0, 0.05, 0.25], ["Ti", "8f", 0, 0.3618, 0.0512], ["Si", "4c", 0, 0.7412, 0.25], ["O", "4a", 0, 0, 0]], "relaxed_in": "r²SCAN", "starting_structure": "a calculated one from the Alexandria database"}, "ground_state": {"method": "r²SCAN", "program": "dft", "energy_above_hull_meV_per_atom": 0, "magnetic_order": "none"}, "notes_on_the_results": {"notes": ["The density of states is averaged over much less than 0.1 eV, and a mean over that range differs from it.", "With an eighth of the points on the mesh for the Fermi surface, λ comes out 4% lower. The full mesh's density of states is within 3% of the converged one. The phonons' own mesh wasn't refined. At q = (0, 0, 0.5), q = (0, 1, 0.5) and q = (0.5, 0.5, 0) in the reciprocal axes of the cell that is given, where a distortion would double the primitive cell, the phonons are merely interpolated, so an instability there could be missed."]}, "run_times": {"this_property": ["r²SCAN single point, 2 runs (10 atoms): 5 s (80 k-points) and 12 s (800 k-points) on 4 vCPUs (Intel Xeon 6975P-C).", "r²SCAN relaxation (10 atoms, 288 k-points, 2 steps): 20 s on 4 vCPUs (Intel Xeon Platinum 8175M).", "r²SCAN DFPT electron–phonon coupling with its ground state, Boltzmann resistivity and Eliashberg equations (10 atoms, 324 k-points, 12-point q-mesh, 6,144-point fine k- and q-mesh): 3.3 h on 60 vCPUs (Intel Xeon).", "Together these used 198 vCPU-hours."]}}